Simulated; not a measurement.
{"reaction": "AlCl2(NHEt) → AlCl2 + NHEt", "what": "Loss of NHEt from dichloro(ethylamido)aluminium as a radical, in the gas", "ligands": {"NHEt": "ethylamido"}, "about": "Each species is calculated as one uncharged molecule in vacuum, in its lowest form found, whatever its form in a real solid, liquid or vapour. Molecules are chosen to fill series, and some have never been made.", "series": ["Loss of NHEt from MCl2(NHEt) as a radical, in the gas", "Loss of X from AlCl2X as a radical, in the gas"], "method": {"program": "The DFT code, in Gaussian basis sets, with all electrons and scalar relativity (X2C).", "structures": "Shapes, conformers and spins were searched with the learned potential OrbMol-v2. The lowest few of each spin were then relaxed in PBE0-D3(BJ), which also gave the harmonic vibrations. That used x2c-TZVPPall on C and H, and the energies' basis on other atoms.", "energies": "Single points on those structures, each with a search for lower electronic states, in x2c-TZVPPall (quadruple zeta from K on) with added diffuse functions, and with no counterpoise correction. Open shells are unrestricted, and so is a singlet where that lowers it. Each species has the spin that is lowest in ωB97M-V, which is the main method. ωB97M(2) is a double hybrid.", "CCSD(T)": "On restricted Hartree–Fock orbitals, in x2c-TZVPPall, plus MP2's change on going to x2c-QZVPPall with added diffuse functions. Hf to Hg instead have cc-pwCVTZ-PP and cc-pwCVQZ-PP, with core potentials. The valence is correlated, with any shells just under it, and the rest is frozen. It isn't extrapolated to a complete basis.", "thermal_terms": "An ideal gas at 1 bar, of rigid rotors with PBE0-D3(BJ)'s unscaled harmonic vibrations. The entropy of modes under about 100 cm⁻¹ is damped by Grimme's formula. Only one conformer counts, so entropies and free energies of floppy molecules are rough. All the methods share these terms, and the spin–orbit shift.", "charges_and_bond_orders": "Intrinsic charges and spin populations come from the DFT code's own form of intrinsic atomic orbitals, and bond orders are Wiberg–Mayer indices in similar orbitals.", "spin_orbit_coupling": "Only degenerate radicals' first-order lowering is counted, from their PBE0 orbitals, or for a free atom from the DFT code's built-in PBE atom."}, "check_against_measurements": "This reaction counts as unchecked, as the check had too few cases like it. On 36 measured main-group bond enthalpies (nearly all to H, halogens or alkyls, and none of them to Ga or In), ωB97M-V is off by a mean of 10 kJ/mol (3.1%), and passes the marks that were set beforehand.", "check_of_the_search": "Of 139 random reactions that were searched again, with 2.5 times the effort and other random starts, 0 of 263 species and 2 of 32 saddles came out over 4 kJ/mol lower. The largest fall in a barrier was 41 kJ/mol (13%). The reaction enthalpies moved by a mean of 0.1 kJ/mol (0.04%). That leaves out 1 whose repeat hadn't ended.", "products_less_reactants": {"enthalpy_at_298_K_kJ_per_mol": {"ωB97M-V": 421.8, "PBE0-D3(BJ)": 395.7, "r²SCAN-D4": 388.7, "ωB97M(2)": 420.9, "CCSD(T)": 421.3}, "agreement": "The 5 values agree on its sign. They span 33 kJ/mol, or 8% of ωB97M-V's.", "its_parts_kJ_per_mol": {"ωB97M-V electronic energy": 435.9, "spin–orbit shift": 0.0, "PBE0-D3(BJ) zero-point energy": -15.8, "heating to 298 K": 1.7}, "PBE0-D3(BJ)_entropy_at_298_K_J_per_mol_K": 174, "ωB97M-V_Gibbs_energy_at_1_bar_kJ_per_mol": {"298 K": 370, "500 K": 333, "700 K": 296}, "D3(BJ)_dispersion's_part_of_PBE0's_value_kJ_per_mol": 8.7}, "the_broken_bond_in_PBE0-D3(BJ)": {"ligand": "NHEt", "distances_Å": {"Al–N": 1.747}, "bond_order": 0.93, "relaxed_force_constant_N_per_m": 427, "ligand's_intrinsic_charge_e": -0.36, "ligand's_Bader_charge_e": -0.77, "electronic_energy_to_part_the_unrelaxed_fragments_kJ_per_mol": 417, "their_relaxation_afterwards_kJ_per_mol": {"the rest": -1, "the ligand": -8}}, "ceilings_on_the_rate": {"method": "A rough ceiling, as no path was searched: the equilibrium constant, times the rate at which the two products would rejoin if every collision of hard spheres 5 Å across did so, and at most kT/h. A barrier to rejoining, a change of spin or the need to line up makes the real rate lower, perhaps by powers of ten. It's the forward rate alone, in the high-pressure limit, so a small molecule at a reactor's pressure can be far slower, and a surface far faster. The rates aren't checked against measurements, and an error of 10 kJ/mol changes one 8-fold at 300 °C. The methods share their entropies, whose error can be tenfold too, and isn't in the spread.", "200 °C": {"log10_of_the_rate_per_s": {"ωB97M-V": -27.4, "PBE0-D3(BJ)": -24.6, "r²SCAN-D4": -23.8, "ωB97M(2)": -27.3, "CCSD(T)": -27.4}, "spread_across_methods_in_powers_of_ten": 3.6, "in_ωB97M-V": {"set_by": "the products' parting", "ΔH_kJ_per_mol": 421, "log10_of_the_prefactor_of_exp(−ΔH/RT)_per_s": 19.0}}, "300 °C": {"log10_of_the_rate_per_s": {"ωB97M-V": -19.3, "PBE0-D3(BJ)": -16.9, "r²SCAN-D4": -16.3, "ωB97M(2)": -19.2, "CCSD(T)": -19.3}, "spread_across_methods_in_powers_of_ten": 3.0, "in_ωB97M-V": {"set_by": "the products' parting", "ΔH_kJ_per_mol": 420, "log10_of_the_prefactor_of_exp(−ΔH/RT)_per_s": 18.9}}, "400 °C": {"log10_of_the_rate_per_s": {"ωB97M-V": -13.6, "PBE0-D3(BJ)": -11.6, "r²SCAN-D4": -11.0, "ωB97M(2)": -13.5, "CCSD(T)": -13.6}, "spread_across_methods_in_powers_of_ten": 2.6, "in_ωB97M-V": {"set_by": "the products' parting", "ΔH_kJ_per_mol": 418, "log10_of_the_prefactor_of_exp(−ΔH/RT)_per_s": 18.9}}}, "species": [{"species": "AlCl2(NHEt)", "name": "dichloro(ethylamido)aluminium", "formula": "C2H6AlCl2N", "spin": "singlet", "starts_relaxed": {"by the learned potential": 32, "by DFT, until clearly higher": 2}, "in_PBE0-D3(BJ)": {"bonds_to_the_centre": [{"ligand": "Cl", "count": 2, "distances_Å": {"Al–Cl": 2.083}, "bond_order": 0.94, "relaxed_force_constant_N_per_m": 267, "ligand's_intrinsic_charge_e": -0.37}, {"ligand": "NHEt", "count": 1, "distances_Å": {"Al–N": 1.747}, "bond_order": 0.93, "relaxed_force_constant_N_per_m": 427, "ligand's_intrinsic_charge_e": -0.36}], "angles_degrees": {"Cl–Al–Cl": [120], "Cl–Al–N": [120]}, "centre's_charge_e": {"intrinsic": 1.1, "Bader": 2.41}, "dipole_moment_D": 2.43, "highest_filled_level_eV": -7.31, "orbital_gap_eV": 6.42, "zero_point_energy_kJ_per_mol": 227.0, "entropy_at_298_K_J_per_mol_K": 392, "strongest_harmonic_infrared_bands_[cm⁻¹,km/mol]": [[527, 73], [612, 180], [765, 72], [1168, 134], [1427, 63]], "atoms_Å": "Al 0.000 0.000 0.000; Cl -0.959 1.098 -1.487; Cl 1.117 0.977 1.461; C -0.606 -3.421 1.778; C 0.444 -2.677 0.975; N -0.127 -1.742 0.022; H -0.140 -4.124 2.473; H -1.269 -3.990 1.121; H -1.219 -2.724 2.352; H 1.088 -3.397 0.456; H 1.097 -2.120 1.653; H -0.689 -2.202 -0.679"}}, {"species": "AlCl2", "name": "aluminium dichloride", "formula": "AlCl2", "spin": "doublet", "⟨S²⟩_in_ωB97M-V": 0.751, "starts_relaxed": {"by the learned potential": 8, "by DFT, until clearly higher": 3}, "in_PBE0-D3(BJ)": {"bonds_to_the_centre": [{"ligand": "Cl", "count": 2, "distances_Å": {"Al–Cl": 2.101}, "bond_order": 1.0, "relaxed_force_constant_N_per_m": 241, "ligand's_intrinsic_charge_e": -0.36}], "angles_degrees": {"Cl–Al–Cl": [119]}, "centre's_charge_e": {"intrinsic": 0.72, "Bader": 1.63}, "centre's_intrinsic_spin_population": 0.83, "dipole_moment_D": 1.49, "highest_filled_level_eV": -6.72, "orbital_gap_eV": 3.38, "zero_point_energy_kJ_per_mol": 7.0, "entropy_at_298_K_J_per_mol_K": 290, "strongest_harmonic_infrared_bands_[cm⁻¹,km/mol]": [[144, 7], [456, 46], [571, 169]], "atoms_Å": "Al 0.000 0.000 0.000; Cl 0.997 0.455 -1.792; Cl 0.917 -1.303 1.369"}}, {"species": "NHEt", "name": "ethylaminyl radical", "formula": "C2H6N", "smiles": "CC[NH]", "spin": "doublet", "⟨S²⟩_in_ωB97M-V": 0.754}], "run_times": ["search over shapes, conformers and spins, with the learned potential OrbMol-v2, 3 runs (3 to 12 atoms): 9 to 61 s each on 4 vCPUs (AMD EPYC, Intel Xeon).", "PBE0-D3(BJ) relaxations and vibrations, in the DFT code, 3 runs (3 to 12 atoms): 27 to 126 s each on 4 vCPUs (AMD EPYC).", "single points in four functionals, with PBE0's charges and bond orders, in the DFT code, 3 runs (3 to 12 atoms): 10 to 109 s each on 4 vCPUs (AMD EPYC).", "CCSD(T) in a triple-zeta basis, and MP2 in a quadruple-zeta one, in the DFT code (12 atoms): 56 s on 16 vCPUs (AMD EPYC).", "CCSD(T) in a triple-zeta basis, and MP2 in a quadruple-zeta one, in the DFT code (3 atoms): 8 s on 4 vCPUs (AMD EPYC).", "CCSD(T) in a triple-zeta basis, and MP2 in a quadruple-zeta one, in the DFT code (9 atoms): 43 s on 8 vCPUs (AMD EPYC).", "PBE0-D3(BJ) single points of the two unrelaxed fragments, in the DFT code (3 atoms): 9 s on 4 vCPUs (AMD EPYC)."]}